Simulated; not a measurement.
{"material": "amorphous Y₅₅Zr₂₅Al₂₀ oxide", "family": "amorphous high-κ oxides", "design": {"base": "Y", "second": "Zr", "second_percent": 25, "third": "Al", "third_percent": 20, "fourth": null, "fourth_percent": 0, "nitrogen": 0}, "nominal_atomic_percent": {"Al": 7.62, "O": 61.9, "Y": 20.95, "Zr": 9.52}, "method": "One cell of this glass, which learned potentials quenched from the melt and DFT then relaxed. One cell's values scatter about the glass's. Springs kept the hot anions from pairing. So fast a quench leaves more disorder than a real glass has, and the composition may really crystallise or unmix. VASP then calculated the cells in r²SCAN+rVV10 at one k-point, without spin. A cell counts as relaxed if no force is over 0.15 eV/Å. A learned potential proposes how the ions follow a strain or a field, and directions in which it slides are pinned. That can leave one cell's modulus a fifth too high. The moduli are Voigt's averages, an upper bound. Neighbours are counted within 1.32 times the cation's usual distance to its three nearest anions, and their means are over the cations. The mean bond length averages each kind of bond's median. The formation energy is from the elements' crystals and molecules, whose runs had their own cutoff and k-meshes, with no correction. The electrons' responses are plain r²SCAN's. The spectrum is of independent electrons on a finer mesh, with the empty bands raised by HSE06's shift. Tauc's line is fitted where α is 30,000 to 200,000 per cm, and no gap is given where it ends well below the cells' lowest transitions. The index is at 633 nm, from ε∞ in a finite field, with that spectrum's dispersion.", "check_against_measurements": {"summary": "Against measurements on dense films and bulk glasses of oxides and oxynitrides, this method's mean error, and its root-mean-square error in a change, were: density 1% low and 5% (45 cases); Young's modulus 18% low and 21% (29 cases); index 1% high and 3% (34 cases); dielectric constant κ 3% low and 37% (76 cases); Tauc gap 13% low and 23% (31 cases, and 1 with no value). Over amorphous materials of all sorts, they were 1% high and 2% for 50 bond lengths, and 1% high and 13% for 53 coordination numbers. No formation energy or thermal conductivity was compared.", "properties": {"density": {"bar": "met", "least_change_taken_as_resolved": "12%"}, "Young's modulus": {"bar": "missed, with an error in a change of 21% (23% among films), against a bar of 11% and 64% for predicting no change", "least_change_taken_as_resolved": "26%"}, "refractive index": {"bar": "missed, with an error in a change of 4.1% among films, against a bar of 3.5% and 19% for predicting no change", "least_change_taken_as_resolved": "7%"}, "dielectric constant κ": {"bar": "missed, with an error in a change of 37% (45% among films), against a bar of 15% and 90% for predicting no change", "least_change_taken_as_resolved": "57%"}, "Tauc gap": {"bar": "missed, with an error in a change of 23%, against a bar of 9% and 39% for predicting no change", "least_change_taken_as_resolved": "26%"}, "mean bond length": {"bar": "missed, with an error in a change of 2.7% among films, against a bar of 2% and 22% for predicting no change", "least_change_taken_as_resolved": "4%"}, "mean coordination number": {"bar": "missed, with an error in a change of 13% (15% among films), against a bar of 10% and 69% for predicting no change", "least_change_taken_as_resolved": "17%"}}}, "atoms_in_the_cell": {"Al": 8, "O": 60, "Y": 20, "Zr": 9}, "density_g_per_cm3": 4.66, "youngs_modulus_gpa": 95.532, "mean_coordination": 5.676, "mean_bond_length_angstrom": 2.156, "formation_energy_ev_per_atom": -3.636, "static_dielectric_constant": 15.921, "refractive_index": 1.934, "tauc_gap_ev": 5.581, "bulk_modulus_gpa": 87.038, "shear_modulus_gpa": 36.267, "electronic_dielectric_constant": 3.639, "hse06_gap_between_levels_at_gamma_ev": 5.071, "failures": [], "structure_from_the_learned_potential": {"cubic_cell_side_angstrom": 11.055, "positions_angstrom": {"Al": [[0.534, 10.322, 7.143], [7.365, 9.648, 0.081], [10.302, 2.407, 3.204], [7.139, 3.478, 4.284], [1.787, 8.843, 4.856], [10.679, 3.184, 8.369], [4.928, 10.92, 1.629], [9.522, 4.903, 3.712]], "O": [[1.992, 6.255, 7.456], [4.902, 8.316, 5.509], [3.953, 10.746, 6.974], [9.908, 4.765, 8.885], [2.866, 2.448, 9.895], [9.074, 9.854, 10.657], [9.663, 7.665, 9.188], [3.779, 1.706, 4.635], [4.733, 4.615, 9.649], [9.372, 2.849, 7.195], [10.013, 10.018, 6.381], [10.935, 10.336, 8.765], [8.783, 9.633, 3.708], [0.925, 3.701, 7.269], [2.794, 6.853, 1.774], [7.526, 8.238, 1.138], [0.851, 0.185, 0.947], [10.3, 6.32, 6.575], [2.372, 10.463, 9.767], [10.847, 2.617, 9.995], [10.493, 6.097, 0.385], [4.897, 6.909, 0.115], [6.717, 2.77, 5.898], [4.98, 0.736, 9.284], [8.428, 4.917, 2.308], [8.227, 4.959, 4.994], [4.358, 1.484, 1.33], [1.383, 8.069, 10.356], [5.405, 10.286, 3.249], [6.607, 11.0, 0.93], [1.398, 0.768, 7.079], [2.715, 4.059, 4.847], [1.991, 5.285, 10.157], [10.694, 3.323, 1.716], [10.822, 3.811, 4.401], [5.14, 4.394, 1.269], [10.652, 8.688, 1.188], [7.739, 8.044, 5.686], [8.618, 2.501, 3.891], [1.566, 8.982, 6.58], [4.448, 8.109, 8.472], [2.483, 7.215, 4.768], [6.252, 2.328, 3.145], [2.949, 9.89, 4.135], [7.437, 2.756, 0.26], [7.225, 5.783, 7.517], [7.751, 5.96, 10.746], [6.128, 7.436, 3.376], [2.552, 3.87, 1.547], [3.497, 2.543, 7.317], [6.833, 8.967, 9.56], [7.708, 0.23, 7.935], [5.691, 4.621, 4.163], [6.453, 10.723, 5.607], [9.425, 1.072, 2.021], [10.549, 6.343, 3.783], [4.526, 5.708, 6.773], [4.009, 9.526, 1.222], [0.33, 1.186, 3.924], [0.438, 8.806, 3.817]], "Y": [[6.633, 6.044, 1.657], [1.525, 2.261, 5.472], [8.934, 9.6, 8.425], [9.344, 4.14, 0.151], [5.182, 2.57, 10.583], [5.818, 10.253, 7.991], [0.641, 6.997, 2.01], [8.228, 1.245, 6.153], [1.278, 2.342, 0.494], [4.66, 3.56, 5.911], [2.875, 4.328, 8.427], [10.661, 10.492, 2.668], [6.295, 6.375, 5.457], [4.047, 8.199, 3.054], [0.407, 6.444, 9.061], [1.1, 5.435, 5.425], [6.047, 6.461, 9.315], [3.47, 8.606, 10.441], [4.16, 3.175, 2.85], [9.843, 8.118, 5.182]], "Zr": [[4.417, 10.96, 5.05], [0.459, 9.891, 10.605], [3.5, 7.492, 6.791], [6.967, 9.224, 4.226], [9.136, 7.569, 0.046], [7.572, 1.614, 1.846], [3.048, 0.898, 8.535], [3.473, 5.35, 0.48], [8.913, 4.936, 7.04]]}}, "structure_relaxed_by_dft": {"cubic_cell_side_angstrom": 11.039, "positions_angstrom": {"Al": [[0.504, 10.329, 7.124], [7.348, 9.644, 0.087], [10.296, 2.392, 3.209], [7.142, 3.461, 4.282], [1.788, 8.839, 4.838], [10.668, 3.16, 8.361], [4.911, 10.915, 1.626], [9.514, 4.9, 3.704]], "O": [[1.997, 6.258, 7.449], [4.913, 8.318, 5.495], [3.927, 10.723, 6.96], [9.887, 4.737, 8.881], [2.866, 2.455, 9.88], [9.056, 9.847, 10.647], [9.63, 7.657, 9.16], [3.784, 1.71, 4.639], [4.726, 4.605, 9.64], [9.375, 2.818, 7.178], [9.957, 10.066, 6.359], [10.902, 10.314, 8.743], [8.775, 9.63, 3.696], [0.918, 3.72, 7.262], [2.791, 6.851, 1.759], [7.51, 8.231, 1.141], [0.858, 0.179, 0.945], [10.288, 6.311, 6.577], [2.356, 10.448, 9.747], [10.843, 2.59, 9.984], [10.466, 6.089, 0.39], [4.896, 6.901, 0.119], [6.729, 2.761, 5.9], [4.963, 0.731, 9.272], [8.413, 4.892, 2.31], [8.222, 4.942, 4.981], [4.318, 1.487, 1.338], [1.37, 8.052, 10.323], [5.403, 10.273, 3.234], [6.581, 11.003, 0.913], [1.374, 0.783, 7.087], [2.727, 4.075, 4.852], [1.977, 5.282, 10.141], [10.689, 3.318, 1.726], [10.802, 3.806, 4.402], [5.131, 4.388, 1.272], [10.638, 8.681, 1.181], [7.741, 8.042, 5.692], [8.608, 2.461, 3.892], [1.499, 8.971, 6.549], [4.442, 8.101, 8.461], [2.494, 7.215, 4.769], [6.244, 2.332, 3.136], [2.953, 9.879, 4.119], [7.434, 2.757, 0.27], [7.223, 5.755, 7.507], [7.737, 5.947, 10.726], [6.133, 7.414, 3.371], [2.55, 3.871, 1.546], [3.459, 2.54, 7.29], [6.822, 8.95, 9.55], [7.677, 0.235, 7.929], [5.691, 4.606, 4.169], [6.448, 10.714, 5.593], [9.432, 1.072, 2.011], [10.533, 6.341, 3.783], [4.534, 5.706, 6.766], [4.001, 9.512, 1.216], [0.349, 1.186, 3.932], [0.444, 8.777, 3.796]], "Y": [[6.624, 6.024, 1.646], [1.544, 2.269, 5.482], [8.903, 9.597, 8.413], [9.336, 4.125, 0.144], [5.178, 2.564, 10.585], [5.799, 10.233, 7.979], [0.633, 6.987, 2.002], [8.242, 1.206, 6.133], [1.288, 2.334, 0.506], [4.683, 3.541, 5.921], [2.866, 4.328, 8.414], [10.659, 10.479, 2.667], [6.305, 6.363, 5.449], [4.051, 8.18, 3.038], [0.393, 6.435, 9.032], [1.104, 5.435, 5.42], [6.044, 6.45, 9.294], [3.459, 8.59, 10.424], [4.147, 3.184, 2.864], [9.845, 8.123, 5.19]], "Zr": [[4.419, 10.943, 5.04], [0.445, 9.872, 10.587], [3.505, 7.476, 6.773], [6.96, 9.21, 4.214], [9.113, 7.562, 0.035], [7.577, 1.606, 1.854], [3.031, 0.897, 8.524], [3.468, 5.342, 0.472], [8.911, 4.905, 7.027]]}}, "run_times": ["melt and quench on the learned potential PET-MAD-S 1.6 (with VASP's single points, to correct its pressure), 6 runs (97 to 100 atoms): 4,149 to 9,472 s each on 4 vCPUs (AMD EPYC, Intel Xeon).", "r²SCAN+rVV10 relaxation in VASP, 6 runs (97 to 100 atoms): 246 to 527 s each on 16 vCPUs (AMD EPYC, Intel Xeon).", "r²SCAN response to a field in VASP, 4 runs (97 to 100 atoms): 1,371 to 2,476 s each on 16 vCPUs (AMD EPYC, Intel Xeon).", "r²SCAN+rVV10 force constants in VASP, 4 runs (97 to 100 atoms): 572 to 914 s each on 16 vCPUs (AMD EPYC, Intel Xeon).", "r²SCAN+rVV10 elastic constants in VASP, 6 runs (97 to 100 atoms): 597 to 1,065 s each on 16 vCPUs (AMD EPYC, Intel Xeon).", "HSE06 levels in VASP, 4 runs (97 to 100 atoms): 303 to 348 s each on 16 vCPUs (AMD EPYC).", "r²SCAN optical spectrum in VASP, 4 runs (97 to 100 atoms): 469 to 873 s each on 16 vCPUs (AMD EPYC, Intel Xeon)."]}